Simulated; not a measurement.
{"formula": "CsCo2InCl8", "space_group": "R-3", "property": "magnetic ground state among collinear orders", "method": {"name": "r²SCAN+U+rVV10 (U = 2.3 eV on Co)", "program": "dft", "known_error": "On oxides and halides with a U in our tests, it told rightly whether a magnet has a net moment or is an antiferromagnet in 158 of 184, missed measured ordered moments by 0.3 μB on average, and gave an order to 10 of 11 that really have none. Its competing phases and elements may have used any of our builds. Put on one zero, their energies agreed within 0.13 meV per atom in nine of ten, but about one magnetic run in fifty ended in another state."}, "notes": ["The moments are spins alone, and a site's is that within a sphere whose radius is about 0.4 of its atom's shortest bond.", "A label such as Cl1 counts that element's sites, in the structure's order.", "In our tests on five chlorides and bromides, the gap in r²SCAN with a U was up to 1.5 eV too narrow."], "caution": "Some of these results are doubtful; see the notes after them.", "structure": {"cell": {"a": 6.305, "c": 27.314}, "sites": [["Cs", "3a", 0, 0, 0], ["Co", "6c", 0, 0, 0.2452], ["In", "3b", 0, 0, 0.5], ["Cl", "6c", 0, 0, 0.3259], ["Cl", "18f", 0.017, 0.336, 0.5534]], "relaxed_in": "r²SCAN+U+rVV10 (U = 2.3 eV on Co)", "starting_structure": "a calculated one from the Alexandria database"}, "values": {"magnetic_order": "antiferromagnetic", "kind_of_order_is_decided_in_this_method": false, "net_moment_μB_per_formula_unit": 0.0, "site_moments_μB": {"Co": [2.56, -2.56], "Cl1": [0.07, -0.07], "Cl2": [0.03, -0.03]}, "list_of_orders": [{"order": "spins opposed in all of the Co–Co pairs at 5.63 Å and none at 6.03 Å", "energy_meV_per_magnetic_atom": -0.5}, {"order": "the ground state's order (spins opposed in all of the Co–Co pairs at 5.63 Å and all at 6.03 Å)", "energy_meV_per_magnetic_atom": -0.3}, {"order": "spins opposed in 2/3 of the Co–Co pairs at 5.63 Å and 1/3 at 6.03 Å", "energy_meV_per_magnetic_atom": -0.2}, {"order": "spins opposed in 2/3 of the Co–Co pairs at 5.63 Å and 2/3 at 6.03 Å", "energy_meV_per_magnetic_atom": -0.2}, {"order": "parallel spins", "energy_meV_per_magnetic_atom": 0}]}, "ground_state": {"method": "r²SCAN+U+rVV10", "program": "dft", "energy_above_hull_meV_per_atom": 61}, "notes_on_the_results": {"notes": ["By their coarse meshes of k-points, the list's energies can be several meV off.", "The lowest orders that were compared lie within 1 meV per magnetic atom of each other, so in this method the crystal would order only below about 10 K, if at all, unless other pairs of spins couple more strongly.", "The magnetic order is undecided, since the lowest states are too close to rank with confidence. One of them has a net moment of 6.0 μB per formula unit, and the values are for another. Spins are opposed in all of the Co–Co pairs at 5.63 Å and in all at 6.03 Å. The spins form alternating (001) layers, 4.3 to 4.8 Å apart.", "This is the lowest state found from 14 collinear starts. The list's distances and energies, per Co, are from rougher runs with fewer k-points, on the structure relaxed from parallel spins. With the full k-points, and relaxed only where that promised a gain, this state lies 0.3 meV per Co below parallel spins. Relaxing this order promised next to no gain, so its structure is the one to which the parallel start relaxed. The order that is lowest in the list has no final run to set against this one, so the pattern of the opposed spins is in doubt. The gap depends on the order: in r²SCAN+U+rVV10 and on the same k-points, another state, with a net moment of 6.0 μB per formula unit, has a gap that is 0.19 eV narrower. The list leaves out further states, from 0.0 up.", "The electrons with a U may settle in several states, and this is the lowest that a search found in this cell."]}}